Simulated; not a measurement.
{"property": "core-level binding energies and their shifts (XPS)", "surface": "Si(100)-(2×1), with one OH and one H on each dimer, and every OH on the same side of the row", "species": "EtCOOH (propionic acid), after a reaction on the surface. 1 of its O is bonded to 1 Si of the surface; 1 of its C is bonded to 1 Si of the surface. It has gone into one of the slab's bonds. Within the slab 1 Si–Si bond opened.", "structure_from": "r²SCAN+rVV10 in our DFT code relaxed it, after a search with a learned potential. That search was for the whole adsorbate and met this product on the way, so other products may lie lower, and the barrier to it wasn't calculated. In that functional it lies at -0.95 eV from the clean slab and the free adsorbate.", "series": ["Core levels of the products of the adsorption of the carboxylic acids, RCOOH, on Si(100)-(2×1), with one OH and one H on each dimer, and every OH on the same side of the row, changing the group R", "Core levels of the products of the adsorption of ethyl compounds, EtX, on Si(100)-(2×1), with one OH and one H on each dimer, and every OH on the same side of the row, changing the head group X", "Core levels of the products of the adsorption of EtCOOH on Si(100), changing how the surface is ended"], "slab": "The slab was cut from the bulk crystal, with 7 atomic layers and an H-capped back. The lowest 2 layers and their H are held. The best arrangements from annealing with the learned potential PET-MAD-S were at most 0.01 eV lower in DFT. Here its cell has 56 Si, 30 H, 6 O and 3 C in all, on 1.18 nm², which makes 0.85 of the added species per nm². The clean face is metastable, as a rearranged form of a slab of 84 atoms lies about 0.8 eV lower in r²SCAN+rVV10.", "definition": "A binding energy is the energy that takes one electron out of that atom's core shell, with the other electrons relaxed and the nuclei held, as in the main line of an X-ray photoelectron spectrum (XPS). It counts from the clean face's vacuum level, with the substrate's own lines held where they are on the clean face, as spectra are aligned in practice. A measured spectrum counts from the sample's Fermi level, and so lies several eV lower, so it's the distances between the lines here, the substrate's included, that compare with one. A shift is this line less the other, so that a positive one is a higher binding energy. Its initial-state part is the change in the depth of the shell's Kohn–Sham level without a hole, and its final-state part is the rest, which is negative where the hole is better screened. Satellites, multiplets and vibrations are left out.", "method": "Plane-wave PAW DFT in VASP 6.6.1, in r²SCAN, HSE06 and PBEsol, all on that one structure, with a cutoff of 450 eV, real-space projectors, Gaussian smearing of 0.05 eV, a shifted 2×2 mesh, and the Coulomb kernel cut off across the vacuum. The PAW files are Si_GW, H, O and C. Each energy is the difference of two self-consistent total energies, with and without the hole (ΔSCF). The hole is spherical and has no spin, and the rest of the core is frozen. The runs have no spin. The electron leaves the slab. Our own classical correction turns the thin slab, with a hole in every cell, into a thick solid with one hole. It treats the hole as a charge in a layered dielectric (after Komsa and Pasquarello, Phys. Rev. Lett. 110, 095505, 2013), whose permittivity is the slab's own answer to a field in r²SCAN. With a hole the bands' fillings are held, with few or no empty bands, so VASP's warnings of too few bands and of their order are expected. The energy is minimised until a step gains under 3 meV, or for at most 16 steps (twice, if those still gain over 30), in PBEsol from the ground state's orbitals, and then in each other functional from the last one's. That aims at the state which grows out of the ground state, though where the hole pulls an empty level down, electrons can drift into it. HSE06 took one point of that mesh, plus r²SCAN's change from there to the whole mesh. Charges are Bader's, from critic2, and count the hole's own. They're only a rough guide to a shift, since a hole makes its atom's basin swell, and the border between two atoms of one element moves easily. So a species' gain of Bader electrons overstates what the hole draws from the slab, most of all where its atom is bonded to the surface. A bond here is a distance within about 0.4 Å of the sum of two covalent radii.", "scale": "The calculation gives only differences, so each functional is made to match one measured line of each element, which no shift depends on: O 1s at 539.9 eV in H2O gas (as given by Ozaki et al., 2016); C 1s at 290.84 eV in CH4 gas (as given by Wang and Chong, 2025); Si 2p3/2 at 107.1 eV in SiH4 gas (our estimate from the 107.3 eV that Ozaki et al., 2016 give for Si 2p, which we take for the doublet's centre).", "known_errors": "Our lab check was on bare and ended faces of Si, Ge, diamond and SiC, small organic molecules on Si and Ge, and bare III–V faces. r²SCAN missed 31 measured shifts between two lines of one element in one sample by 0.12 eV on average, or 25% of their mean size (HSE06 by 0.12 eV and PBEsol by 0.14 eV), and by 0.6 at most, and had the right sign in 24 of the 25 of 0.2 eV or more. It missed 6 distances between lines of unlike elements by 0.17 eV on average, or 0.06% (HSE06 by 0.16 eV and PBEsol by 0.24 eV), and by 0.3 at most. In a change of those from one species or surface to another it missed by 0.23 eV, or 25% of the changes' mean size. That met our own marks. On the molecules by which we chose the PAW files, r²SCAN's shifts differed on average from those of all-electron PySCF, whose whole core relaxes, by 0.03 eV for O (2%; 8 molecules; 0.05 eV in the final-state part alone), 0.05 eV for C (1%; 10 molecules; 0.03 eV in the final-state part alone) and 0.18 eV for Si (7%; 6 molecules; 0.11 eV in the final-state part alone). In tests on a few insulators and semiconductors, a line moved by 0.03 eV on average and 0.16 at most with the holes twice as far apart, at the same coverage (21 holes, in PBEsol); by 0.03 eV on average and 0.10 at most with a thicker slab (9 holes, in PBEsol); by 0.01 eV on average and 0.08 at most with a finer k-mesh (15 holes, in PBEsol); by 0.03 eV on average and 0.13 at most with a cutoff of 600 eV and exact projectors (9 holes, in r²SCAN). No shift of a surface species from a free molecule was checked against measurements, and such a one also has the error of the face's vacuum level. The lines are for this coverage, and include the field of the species in the other cells. In three PBEsol tests outside metals, a quarter of the coverage moved a line by 0.14 to 0.37 eV, or 14 to 27% of the species' change to the vacuum level. A line also depends on its structure: bonds 0.02 Å shorter moved one molecule's Hf 4f by 0.22 eV.", "substrate": {"about": "Its own lines are of a hole on one atom near the clean slab's middle, which is only 6 Å under its outermost atoms, moved by their initial-state shifts to the mean of that element's atoms there.", "binding_energy_eV": {"Si 2p3/2": {"r²SCAN": 103.57, "HSE06": 103.68, "PBEsol": 103.71}}, "standard_deviation_of_those_atoms'_levels_in_r²SCAN_eV": {"Si": 0.15}, "electronic_permittivity_in_the_slab's_middle_in_r²SCAN": 11.2, "change_of_the_vacuum_level_from_the_clean_face's_in_r²SCAN_eV": -0.27}, "lines": [{"line": "O 1s", "atom": "O1", "which_is": "O in C3H6O2, bonded to C, and to Si of the surface", "atoms_like_it_with_itself": 1, "bond_lengths_ang": {"C": [1.39], "surface Si": [1.66]}, "height_over_the_clean_face's_outermost_heavy_atom_ang": -0.4, "binding_energy_eV": {"r²SCAN": 536.35, "HSE06": 536.31, "PBEsol": 536.41}, "shifts": [{"from": "free EtCOOH's O bonded to C", "eV": {"HSE06": -1.75, "PBEsol": -1.72}, "initial-state_part_in_r²SCAN_eV": 0.74, "final-state_part_in_r²SCAN_eV": -2.45}], "in_r²SCAN": {"bader_charge_without_and_with_the_hole_e": [-1.41, -0.82], "species'_gain_of_bader_electrons_with_the_hole": 0.31, "correction_for_the_hole's_images_already_included_eV": 2.6}}, {"line": "C 1s", "atom": "C2", "which_is": "C in C3H6O2, bonded to 2 O and C, and to Si of the surface", "atoms_like_it_with_itself": 1, "bond_lengths_ang": {"O": [1.39, 1.44], "C": [1.52], "surface Si": [1.98]}, "height_over_the_clean_face's_outermost_heavy_atom_ang": 0.0, "binding_energy_eV": {"r²SCAN": 291.71, "HSE06": 291.83, "PBEsol": 291.73}, "shifts": [{"from": "free EtCOOH's C bonded to 2 O and C", "eV": {"r²SCAN": -3.26, "HSE06": -3.37, "PBEsol": -3.14}, "initial-state_part_in_r²SCAN_eV": -0.25, "final-state_part_in_r²SCAN_eV": -3.01}], "in_r²SCAN": {"bader_charge_without_and_with_the_hole_e": [0.46, -0.25], "species'_gain_of_bader_electrons_with_the_hole": 0.38, "correction_for_the_hole's_images_already_included_eV": 2.67}}, {"line": "O 1s", "atom": "O3", "which_is": "O in C3H6O2, bonded to H and C", "atoms_like_it_with_itself": 1, "bond_lengths_ang": {"H": [0.97], "C": [1.44]}, "height_over_the_clean_face's_outermost_heavy_atom_ang": 0.2, "binding_energy_eV": {"r²SCAN": 537.17, "HSE06": 537.16, "PBEsol": 537.17}, "shifts": [{"from": "free EtCOOH's O bonded to H and C", "eV": {"r²SCAN": -2.83, "HSE06": -2.86, "PBEsol": -2.84}, "initial-state_part_in_r²SCAN_eV": -0.39, "final-state_part_in_r²SCAN_eV": -2.44}], "in_r²SCAN": {"bader_charge_without_and_with_the_hole_e": [-1.23, -0.81], "species'_gain_of_bader_electrons_with_the_hole": 0.28, "correction_for_the_hole's_images_already_included_eV": 2.67}}, {"line": "C 1s", "atom": "C4", "which_is": "C in C3H6O2, bonded to 2 H and 2 C", "atoms_like_it_with_itself": 1, "bond_lengths_ang": {"H": [1.1, 1.1], "C": [1.52, 1.52]}, "height_over_the_clean_face's_outermost_heavy_atom_ang": 1.4, "binding_energy_eV": {"r²SCAN": 289.49, "HSE06": 289.51, "PBEsol": 289.51}, "shifts": [{"from": "free EtCOOH's C bonded to 2 H and 2 C", "eV": {"r²SCAN": -1.94, "HSE06": -1.96, "PBEsol": -1.94}, "initial-state_part_in_r²SCAN_eV": -0.2, "final-state_part_in_r²SCAN_eV": -1.74}], "in_r²SCAN": {"bader_charge_without_and_with_the_hole_e": [0.04, -1.05], "species'_gain_of_bader_electrons_with_the_hole": 0.23, "correction_for_the_hole's_images_already_included_eV": 2.98}}, {"line": "C 1s", "atom": "C5", "which_is": "C in C3H6O2, bonded to 3 H and C", "atoms_like_it_with_itself": 1, "bond_lengths_ang": {"H": [1.09, 1.09, 1.09], "C": [1.52]}, "height_over_the_clean_face's_outermost_heavy_atom_ang": 1.5, "binding_energy_eV": {"r²SCAN": 289.32, "HSE06": 289.32, "PBEsol": 289.29}, "shifts": [{"from": "free EtCOOH's C bonded to 3 H and C", "eV": {"r²SCAN": -1.62, "HSE06": -1.63, "PBEsol": -1.66}, "initial-state_part_in_r²SCAN_eV": 0.01, "final-state_part_in_r²SCAN_eV": -1.63}], "in_r²SCAN": {"bader_charge_without_and_with_the_hole_e": [-0.06, -1.1], "species'_gain_of_bader_electrons_with_the_hole": 0.16, "correction_for_the_hole's_images_already_included_eV": 3.03}}, {"line": "Si 2p3/2", "atom": "Si6", "which_is": "surface Si bonded to O and 2 Si, and to O of the species", "atoms_like_it_with_itself": 1, "bond_lengths_ang": {"O": [1.65], "Si": [2.34, 2.37], "species O": [1.66]}, "height_over_the_clean_face's_outermost_heavy_atom_ang": -1.4, "binding_energy_eV": {"r²SCAN": 105.28, "HSE06": 105.37, "PBEsol": 105.24}, "shifts": [{"from": "the substrate's own line", "eV": {"HSE06": 1.69, "PBEsol": 1.53}, "initial-state_part_in_r²SCAN_eV": 0.96, "final-state_part_in_r²SCAN_eV": 0.75}], "in_r²SCAN": {"bader_charge_without_and_with_the_hole_e": [1.6, 0.87], "correction_for_the_hole's_images_already_included_eV": 2.43}}, {"line": "Si 2p3/2", "atom": "Si7", "which_is": "surface Si bonded to H and 2 Si, and to C of the species", "atoms_like_it_with_itself": 1, "bond_lengths_ang": {"H": [1.5], "Si": [2.35, 2.37], "species C": [1.98]}, "height_over_the_clean_face's_outermost_heavy_atom_ang": -1.4, "binding_energy_eV": {"r²SCAN": 104.06, "HSE06": 104.17, "PBEsol": 104.11}, "shifts": [{"from": "the substrate's own line", "eV": {"r²SCAN": 0.49, "HSE06": 0.48, "PBEsol": 0.4}, "initial-state_part_in_r²SCAN_eV": 0.06, "final-state_part_in_r²SCAN_eV": 0.43}], "in_r²SCAN": {"bader_charge_without_and_with_the_hole_e": [1.22, -0.08], "correction_for_the_hole's_images_already_included_eV": 2.46}}], "agreement_of_the_functionals": {"shifts_whose_sign_they_agree_on": 7, "shifts_whose_sign_they_disagree_on": 0, "their_mean_span": "0.09 eV, or 5% of the shifts' mean size"}, "clean_face's_top_atoms'_binding_energies_in_r²SCAN_eV": ["O bonded to H and Si, 0.0 Å deep: 536.60", "Si bonded to O and 3 Si, 1.5 Å deep: 104.55", "Si bonded to H and 3 Si, 1.5 Å deep: 103.77", "Si bonded to 4 Si, 2.8 Å deep: 103.48"], "structure": {"about": "In Å, with z along the outward normal. The atoms with lines are numbered, and the rest of the species and the slab's nearest atoms follow.", "cell_ang": [[10.872, 0.0, 0.0], [0.0, 10.872, 0.0], [0.0, 0.0, 23.0]], "atoms": ["O1 0.00 0.00 0.00", "C2 0.34 -1.30 0.39", "O3 -0.92 -2.00 0.52", "C4 0.99 -1.25 1.76", "C5 2.29 -0.47 1.82", "Si6 -1.11 0.64 -1.06", "Si7 1.47 -2.14 -1.00", "H 2.68 -0.43 2.83", "H 3.06 -0.92 1.18", "H 2.13 0.56 1.48", "H 1.16 -2.28 2.08", "H 0.25 -0.81 2.43", "H -0.74 -2.90 0.82", "H 2.39 -3.08 -0.28", "O -2.21 1.50 -0.18", "H -1.35 -4.74 0.17", "H -1.86 2.22 0.36", "H -3.21 -1.87 0.91", "Si 0.22 2.00 -2.41", "Si 0.12 -3.43 -2.41", "H 4.21 0.88 0.21", "Si 2.82 -0.69 -2.31", "Si -2.48 -0.79 -2.35", "Si -1.71 -4.35 -1.24", "O -3.89 -2.31 0.39", "O 1.57 3.34 0.36", "Si -3.41 -2.63 -1.17", "Si 3.75 1.16 -1.18", "H 2.15 3.99 0.77", "Si 2.03 2.88 -1.18"]}, "run_times": ["the ground state of a slab in VASP, in PBEsol and then r²SCAN, with its answer to a field (95 atoms): 373 s on 16 vCPUs (Intel Xeon).", "the ground state of a slab in VASP, in PBEsol and then r²SCAN and then HSE06 (95 atoms): 441 s on 16 vCPUs (Intel Xeon).", "a core hole of a slab in VASP, in PBEsol and then r²SCAN, 7 runs (95 atoms): 196 to 303 s each on 16 vCPUs (AMD EPYC).", "a core hole of a slab in VASP, in PBEsol and then r²SCAN and then HSE06, 7 runs (95 atoms): 243 to 402 s each on 16 vCPUs (AMD EPYC, Intel Xeon)."]}